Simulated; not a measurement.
{"formula": "ZnGa2SiAs4", "space_group": "I-42m", "property": "point defect", "of": {"defect": "Zn vacancy"}, "method": {"name": "r²SCAN supercell at one k-point, searched from several starting structures in PBEsol, corrected for its size, and set against HSE06's band edges", "program": "VASP 6.6.1, with our DFT code for the band edges and the permittivity, and pydefect 0.10.1 for the correction", "known_error": "This sort of defect wasn't checked systematically, but donors' levels deeper than 0.1 eV were 0.4 eV from measured ones on average, and anion vacancies' 0.6 eV; formation energies were 0.5 eV off for Schottky and Frenkel pairs, nearly all in halides, and a like calculation of neutral oxygen vacancies was 0.8 eV off."}, "notes": ["Charges from +2 to −2 were calculated, in a supercell of 48 atoms whose images lie 10.5 Å apart. There, at one mean-value k-point, away from Γ, VASP relaxed eleven defect structures with PBEsol, and then, with r²SCAN, the best at each charge that the defect held. A relaxation stops, often at its first step in the second functional, once it is predicted to gain under 4 meV more in the first or 8 meV in the second, and that gain is counted. One that runs out of steps may have up to 50 meV left. The size correction (after Kumagai and Oba) uses a static permittivity of 13.1.", "At a charge of 0 or above, the vacancy's holes can bond the anions around it in many ways. So further starting structures brought those anions together, or moved one towards the empty site. The most promising new structures, if any, were also relaxed in r²SCAN, and count where it finds them clearly lower. A still lower one isn't ruled out.", "Only the nearest neighbours are listed, so longer bonds may be left out.", "The remaining notes are on the crystal's structure and ground state.", "The gap in r²SCAN is typically 20 to 30% too narrow, by our tests."], "caution": "Some of these results are doubtful; see the notes after them.", "values": {"host_band_gap_eV": 1.68, "stable_charges": [0, -1, -2], "further_charges_may_be_stable": true, "transition_levels": [{"charges": "0/-1", "above_valence_band_eV": 0.02, "below_conduction_band_eV": 1.66, "kind": "shallow acceptor"}, {"charges": "-1/-2", "above_valence_band_eV": 0.09, "below_conduction_band_eV": 1.59, "kind": "shallow acceptor"}], "formation_energy_with_fermi_level_at_valence_band_top_eV": {"+2": 2.64, "0": 2.59, "-1": 2.61, "-2": 2.7}, "formation_energy_with_fermi_level_in_mid_gap_eV": 1.03, "growth_for_these_energies": {"favours_the_defect": "most", "chemical_potentials_from_elements_at_0_K_eV": {"Zn": -0.78}, "in_equilibrium_with": ["solid ZnSiAs₂ from the Materials Project", "solid SiAs₂ from the Materials Project"]}, "opposite_growth": {"chemical_potentials_from_elements_at_0_K_eV": {"Zn": 0.0}, "in_equilibrium_with": ["elemental Zn"], "adds_to_formation_energy_eV": 0.78}}, "structure": {"cell": {"a": 5.637, "c": 11.126}, "sites": [["Zn", "2a", 0, 0, 0], ["Ga", "4d", 0, 0.5, 0.25], ["Si", "2b", 0, 0, 0.5], ["As", "8i", 0.2435, 0.2435, 0.3781]], "relaxed_in": "r²SCAN", "starting_structure": "a calculated one from the Alexandria database"}, "ground_state": {"method": "r²SCAN", "program": "our DFT code", "energy_above_hull_meV_per_atom": 1, "magnetic_order": "none"}, "notes_on_the_results": {"notes": ["Aligned by the mean electrostatic potential, HSE06's valence-band top lies 0.19 eV below r²SCAN's, and its conduction-band bottom 0.22 eV above r²SCAN's, whose gap is 1.27 eV with the supercell's settings. Unless it is said below, a deep level stays put while those edges move, so its depth changes by that edge's shift.", "The level (0/−1) is shallow: no deeper state of its hole was found by a search that began in PBEsol, and a hydrogen-like model with a calculated band mass of 0.29 free-electron masses binds it by roughly 0.023 eV. The level (−1/−2) is shallow: no deeper state of its hole was found by a search that began in PBEsol, and a hydrogen-like model with a calculated band mass of 0.29 free-electron masses binds it by roughly 0.093 eV. No positive state was found to be stable in the gap (though +2 misses by only 0.05 eV).", "At a charge of −2, its 4 nearest As (at first 2.45 Å away) move about 0.2 Å inwards.", "At a charge of +2 it or the atoms near it can rearrange, but the best such structure that was found misses being stable by 0.05 eV where it comes nearest: one As atom nearby moves 2.3 Å, into the empty site, and then has 3 As at 2.49 to 2.55 Å.", "With the Fermi level at the valence-band top, Ga on Zn's site and a distant vacancy of Ga together cost 0.7 eV less, so there this vacancy may turn into such a pair.", "With the Fermi level at the valence-band top, the formation energy is 3.14 eV at a charge of +1. By these runs that charge is never stable, and in a larger cell the defect may not keep it.", "With the Fermi level less than 0.33 eV below the conduction-band bottom its energy is below zero, so it would form until it had pushed the Fermi level back."]}, "run_times": {"this_property": ["Our DFT code, r²SCAN single point (8 atoms, 75 k-points): 11 s on 4 vCPUs (AMD EPYC).", "Our DFT code, HSE06 single point with band energies (8 atoms, 5×5×5 k-mesh, bands at 3 k-points): 82 s on 16 vCPUs (AMD EPYC).", "Our DFT code, r²SCAN single point with band energies (8 atoms, 5×5×5 k-mesh, bands at 4 k-points): 11 s on 4 vCPUs (AMD EPYC).", "Our DFT code, r²SCAN DFPT Γ-point phonons, permittivity and Born charges with their ground state (8 atoms, 147 k-points, 8×8×8 k-mesh for the density and further k-points of its own for the field's response): 42 s on 16 vCPUs (AMD EPYC).", "pydefect, finite-size charge corrections, 8 runs: 2 to 13 s each on 4 vCPUs (AMD EPYC), summing to 41 s.", "Its runs, timed or not, include those on the perfect crystal, and any on an element, but not those behind its hull of competing phases."]}}